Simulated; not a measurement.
{"formula": "Ca2Ni4InGe3", "space_group": "P-4m2", "property": "electric field gradients and quadrupole couplings", "method": {"name": "r²SCAN", "program": "our DFT code", "known_error": "In our tests on 74 crystals, 83 quadrupole couplings of various elements lay typically 10% from the measured ones, and within 25% four times in five, though small ones can be far off."}, "notes": ["The gradients are for atoms at rest. Vzz is the tensor's principal value of largest size. A coupling is the size of eQVzz/h, for the isotope's tabulated quadrupole moment Q (Stone, IAEA, INDC(NDS)-0833, 2021). A site's number counts its element's sites in the structure's order.", "Spin–orbit coupling is left out, which can move the gradients at and beside In. In our tests it moved some heavy elements' by next to nothing, and Bi's in Bi₂Se₃ by over half."], "caution": "Some of these results are doubtful; see the notes after them.", "values": {"sites": {"Ca": {"Vzz_1e21_V_per_m2": 0.96, "asymmetry": 0.52, "isotope": "43Ca", "quadrupole_coupling_size_MHz": 0.951, "highest_NQR_line_MHz": 0.198}, "Ni1": {"Vzz_1e21_V_per_m2": 0.51, "asymmetry": 0.0, "isotope": "61Ni", "quadrupole_coupling_size_MHz": 1.98, "highest_NQR_line_MHz": 0.992}, "Ni2": {"Vzz_1e21_V_per_m2": 0.84, "asymmetry": 0.0, "isotope": "61Ni", "quadrupole_coupling_size_MHz": 3.28, "highest_NQR_line_MHz": 1.64}, "Ni3": {"Vzz_1e21_V_per_m2": 1.65, "asymmetry": 0.16, "isotope": "61Ni", "quadrupole_coupling_size_MHz": 6.46, "highest_NQR_line_MHz": 3.24}, "In": {"Vzz_1e21_V_per_m2": -8.13, "asymmetry": 0.0, "Vzz_axis": "along c", "isotope": "115In", "quadrupole_coupling_size_MHz": 152, "highest_NQR_line_MHz": 25.3}, "Ge1": {"Vzz_1e21_V_per_m2": -5.88, "asymmetry": 0.0, "isotope": "73Ge", "quadrupole_coupling_size_MHz": 27.9, "highest_NQR_line_MHz": 4.64}, "Ge2": {"Vzz_1e21_V_per_m2": -1.45, "asymmetry": 0.43, "isotope": "73Ge", "quadrupole_coupling_size_MHz": 6.88, "highest_NQR_line_MHz": 1.13}}}, "structure": {"cell": {"a": 4.138, "c": 9.888}, "sites": [["Ca", "2g", 0, 0.5, 0.239], ["Ni", "1a", 0, 0, 0], ["Ni", "1b", 0.5, 0.5, 0], ["Ni", "2g", 0, 0.5, 0.6454], ["In", "1c", 0.5, 0.5, 0.5], ["Ge", "1d", 0, 0, 0.5], ["Ge", "2g", 0, 0.5, 0.8817]], "relaxed_in": "r²SCAN", "starting_structure": "a calculated one from the Alexandria database"}, "ground_state": {"method": "r²SCAN", "program": "our DFT code", "energy_above_hull_meV_per_atom": 50, "magnetic_order": "none"}, "notes_on_the_results": {"notes": ["By Löwdin's projections, In's p orbital along the axis of Vzz holds 0.92 electrons, and the two across it 0.70 each on average. These counts move charge from anions to cations, so they compare only between sites with like neighbours, and to about 0.03 electron. In our tests such counts followed large changes of a gradient, but not always those of about 10%.", "The gradient at Ni1, Ni2 and Ni3 is less sure than the known error says. In our repeats of gradients over 0.3 × 10²¹ V/m² that passed our other checks, our DFT code's and VASP's sizes differed by over a quarter at 17 of 48 sites of Ni and 12 of 44 of Ir, against 4% of all others.", "At Ca, Ni1, Ni2, Ni3, Ge1 and Ge2, a coarser mesh of k-points may change the gradient by up to a quarter, or by 0.04 × 10²¹ V/m² where it is small."]}, "run_times": {"this_property": ["Our DFT code, r²SCAN single point with electric field gradients, 2 runs (10 atoms): 39 s (2,352 k-points) and 48 s (1,152 k-points) on 16 vCPUs.", "Our DFT code, r²SCAN single point (10 atoms, 576 k-points): 67 s on 4 vCPUs (AMD EPYC).", "Together these used 28 vCPU-minutes."]}}